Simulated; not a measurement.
{"formula": "RbCeNiS3", "space_group": "Cmcm", "property": "relaxed structure and formation energy", "method": {"name": "r²SCAN+rVV10", "program": "dft", "known_error": "On compounds with a large volume per atom in our tests, it missed measured formation enthalpies by 0.06 eV per atom and volumes by 1.7% on average. Its competing phases and elements may have used any of our builds. Put on one zero, their energies agreed within 0.13 meV per atom in nine of ten, but about one magnetic run in fifty ended in another state."}, "notes": ["A learned potential took the relaxation's first steps, and DFT finished it. No distortion of lower symmetry was looked for, except any that an order of spins or orbitals brings, so the crystal may be unstable against one.", "The hull is built from a list of measured and predicted phases of these elements, in the same method. Most of those were relaxed by a learned potential and then loosely by DFT, which in a few left the potential's cell as it was.", "In our tests the cohesive energies of 22 transition metals missed by 0.4 eV per atom on average, and a compound carries its elements' errors in proportion.", "A label such as S1 counts that element's sites, in the structure's order.", "Our list of phases has no other structure of this formula, so none was compared.", "r²SCAN leaves the 4f electron of trivalent Ce at the Fermi level, which can make an insulator a metal. A partly filled 4f shell has several states in r²SCAN, and a calculation can end in one that is up to 0.1 eV per atom above the lowest.", "Its gap is called direct or indirect in the zone of the magnetic cell, which is twice as large as the crystal's primitive cell and folds its bands.", "r²SCAN's large moments can open a gap in a chalcogenide or pnictide of Fe, Co or Ni that is really a metal, as FeSe is, though a real gap may also be over twice as wide.", "r²SCAN+rVV10 can choose the wrong magnetic order, or give one to a crystal that really has none."], "caution": "Some of these results are doubtful; see the notes after them.", "values": {"formation_energy_eV_per_atom": -1.559, "energy_above_hull_meV_per_atom": 28, "cohesive_energy_eV_per_atom": 4.78, "band_gap_eV": 0.48, "gap_is_direct": true, "least_direct_gap_eV": 0.48, "density_g_per_cm3": 4.27, "volume_Å3_per_atom": 24.68, "magnetic_order": "antiferromagnetic", "kind_of_order_is_decided_in_this_method": false, "net_moment_μB_per_formula_unit": 0.0, "dimensions_of_bonding": 3, "is_polar": false, "nearest_neighbours_Å": {"Ni–S": 2.27, "Ce–S": 2.72, "Rb–S": 3.35}, "neighbours": {"Rb": "8 S (2 at 3.35, 4 at 3.39 and 2 at 3.72 Å) and 3 Ni (2 at 3.73 and 1 at 3.84 Å) [1 more S at 4.31 Å]", "Ce": "6 S (2 at 2.72 and 4 at 2.74 Å) and 4 Ni at 3.35 Å [CeS₆ octahedron, angles 84 to 96°]", "Ni": "4 S (2 at 2.27 and 2 at 2.32 Å) and 4 Ce at 3.35 Å [NiS₄ tetrahedron, angles 105 to 120°]", "S1": "2 Ni at 2.32 Å (120° apart), 2 Ce at 2.72 Å and 2 Rb at 3.35 Å", "S2": "1 Ni at 2.27 Å, 2 Ce at 2.74 Å and 3 Rb (2 at 3.39 and 1 at 3.72 Å)"}, "lowest_mixture_of_other_formulas": [{"formula": "RbCeS2", "space_group": "R-3m", "share_of_atoms": 0.667, "formation_energy_eV_per_atom": -2.128, "structure_is_from": "the Materials Project"}, {"formula": "NiS", "space_group": "P6_3/mmc", "share_of_atoms": 0.333, "formation_energy_eV_per_atom": -0.506}], "energy_above_that_mixture_meV_per_atom": 28}, "structure": {"cell": {"a": 4.025, "b": 13.964, "c": 10.541}, "sites": [["Rb", "4c", 0, 0.2612, 0.25], ["Ce", "4a", 0, 0, 0], ["Ni", "4c", 0, 0.536, 0.25], ["S", "4c", 0, 0.9528, 0.25], ["S", "8f", 0, 0.3774, 0.5673]], "relaxed_in": "r²SCAN+rVV10", "before_relaxation": {"source": "a calculated one from the Alexandria database", "space_group": "Cmcm", "cell": {"a": 4.004, "b": 14.552, "c": 10.577}, "sites": [["Rb", "4c", 0, 0.2595, 0.25], ["Ce", "4a", 0, 0, 0], ["Ni", "4c", 0, 0.5321, 0.25], ["S", "4c", 0, 0.9505, 0.25], ["S", "8f", 0, 0.3819, 0.5702]]}}, "notes_on_the_results": {"notes": ["Through its 6 S, Ce shares edges with 2 Ce and 4 Ni, and corners with 2 Ce (Ce–S–Ce 152°). Through its 4 S, Ni shares edges with 4 Ce, and corners with 2 Ni (Ni–S–Ni 120°). That count leaves out Rb.", "The formation energy is relative to bcc Rb, fcc Ce, ferromagnetic fcc Ni and orthorhombic S₈.", "The magnetic order is undecided, since the lowest states are too close to rank with confidence.", "The gap depends on the order: in r²SCAN+rVV10 and on the same k-points, another state, with a net moment of 1.0 μB per formula unit, has a gap that is 0.28 eV narrower.", "Its Ce comes out tetravalent, with no moment, which is doubtful in a compound without N, O, F or Cl: in our tests Ce was trivalent in all 30 such compounds that had a gap and a measured structure, though most of their formulas ask for that. So the real crystal, if it exists, may have moments on Ce, and then a narrower gap or none, whatever the method's usual error."]}, "run_times": {"relaxation_and_ground_state": ["The learned potential PET-OMat, first guess at the structure, which DFT may not use (12 atoms): 9 s on 4 vCPUs (Intel Xeon).", "r²SCAN+rVV10 single point, 5 runs (12 atoms, 48 k-points): from 15 s (light settings) to 39 s (spin-polarised) on 4 vCPUs (Intel Xeon), summing to 2.6 min.", "r²SCAN+rVV10 single point, 12 runs (spin-polarised): from 9 s (12 atoms, 128 k-points, light settings) to 58 s (48 atoms, 32 k-points, light settings) on 16 vCPUs, summing to 3.7 min.", "r²SCAN+rVV10 relaxation, 2 runs (spin-polarised, 5 steps): 16 s (12 atoms, 80 k-points) and 26 s (24 atoms, 32 k-points) on 16 vCPUs (AMD EPYC).", "r²SCAN+rVV10 single point with band energies, 2 runs (24 atoms, 72 k-points, spin-polarised): 49 s (bands at 23 k-points) and 69 s (bands at 108 k-points) on 16 vCPUs.", "Together these used 1.9 vCPU-hours."]}}